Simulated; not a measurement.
{"formula": "ScF3", "space_group": "Pm-3m", "property": "the electronic permittivity and Born charges in a chosen functional, on the same structure", "method": {"name": "the electrons' response, starting from the crystal as relaxed in r²SCAN", "program": "our DFT code", "settings": {"functional": "r2scan"}, "run_in": "r²SCAN", "as_run": ["Our DFT code calculated the response to a field by perturbation theory in r²SCAN, on the structure from r²SCAN."], "by_quantity": ["birefringence: r²SCAN, on the structure from r²SCAN, of the electrons alone, at long wavelengths; in size", "electronic permittivity: r²SCAN, on the structure from r²SCAN", "refractive index: r²SCAN, on the structure from r²SCAN, of the electrons alone, at long wavelengths"], "in_general": "Perturbation theory in the chosen functional, with no U, gives the electrons' response to a uniform field, with local fields and exchange and correlation. The structure and magnetic order stay the ground state's, so a difference between functionals is the electrons' alone. Against about 20 crystals' measurements, the mean permittivity in PBEsol was typically 10% high, in r²SCAN 4% high and in HSE06 2% off, more at narrow gaps. Our DFT code, or in a repeat VASP, gives the permittivity and the Born charges, and our own scripts impose the crystal's symmetry and the charges' sum rule, and take square roots for the indices."}, "notes": ["Our DFT code calculated the response to a field by perturbation theory in r²SCAN, on the structure from r²SCAN."], "values": {"electronic_permittivity_in_r²SCAN": 2.12, "refractive_index_in_r²SCAN": 1.457, "birefringence_in_r²SCAN": 0}, "structure": {"cell": {"a": 4.03}, "sites": [["Sc", "1a", 0, 0, 0], ["F", "3d", 0.5, 0, 0]], "relaxed_in": "r²SCAN", "starting_structure": "a measured one from the Crystallography Open Database"}, "notes_on_the_results": {"notes": ["Electronic permittivity ε∞, with the ions held: 2.12. Well below the gap and above the vibrations, the mean gives a refractive index of 1.457.", "Born charges in e, as means over directions: Sc +3.90, F −1.30 (principal values −2.58, −0.66 and −0.66)."]}, "run_times": {"this_calculation": ["Our DFT code, r²SCAN single point (4 atoms, 128 k-points): 1 s on 4 vCPUs (Intel Xeon).", "Our DFT code, r²SCAN DFPT permittivity and Born charges with their ground state (4 atoms, 128 k-points): 6 s on 4 vCPUs (Intel Xeon).", "Together these used 28 vCPU-seconds."]}}